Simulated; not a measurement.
{"series": "Wet etching by acetic acid, with 3 further water molecules: Si–OSiH₃, with F or OSiH₃ on the centre", "what_changes": "the number of OSiH₃ groups on the centre", "about": "These values are gathered from the members' own records, and the series may have further members that aren't given here. A pair of members is compared in the methods that have both. The methods disagree on it if two put it in opposite orders, each by more than any stated margin, and it's otherwise too close to tell if one is within that margin. Signs are counted likewise. A percentage is null where the mean size is within the margin. Agreement between methods doesn't show that they're right.", "quantities": [{"quantity": "the free-energy barrier at 25 °C, in kJ/mol, as the largest rise from the separate reactants, their complex or an intermediate", "methods_and_checks": ["Each cluster is a free molecule, whose name gives the bond that breaks after a dash, or as atoms 1 and 2 of its SMILES, and one step's rate isn't a film's etch rate. The functionals' values are def2-TZVPD single points by PySCF 2.15.1, in SMD water unless another continuum is named, on B3LYP-D4's structures, which a learned potential proposed, and with B3LYP-D4's vibrations. Any CCSD(T) is Psi4 1.11's DLPNO, with MP2's correction to the basis limit and ωB97M-V's solvation. The separate reactants are the cluster alone, and the etchant with its waters, each at 1 mol/L but for water, which is pure. Every method's barrier is along the path whose top is the lowest found by ωB97M-V, though it may start from a minimum beside that path, and every method's highest free energy is on that same path, which needn't be the lowest by the other methods. These calculations missed their check against measurements. ωB97M-V's barriers are 13 kJ/mol (17%) off on average for molecules in water, and order 49 of 53 clearly different pairs rightly, but its differences are about as far off as the measured ones are large. Against films' etch rates it's 27 kJ/mol (30%) off for Si, Ge and their compounds, and 44 (54%) too low for metals' oxides. It orders only 24 of 35 clear pairs of films rightly, and wrongly makes nitride faster than silica in dilute HF, and Ge slower than Si in H₂O₂."], "members": [{"member": "SiF₃–OSiH₃", "note": "Associative. Its record lists a doubt.", "ωB97M-V": 50.1, "PBE0-D3(BJ)": 57.9, "r²SCAN-D4": 47.4, "LC-ωPBE-D3(BJ)": 53.9, "ωB97M-V in C-PCM": 57.0}, {"member": "Si(OSiH₃)F₂–OSiH₃", "note": "Associative.", "ωB97M-V": 77.1, "PBE0-D3(BJ)": 84.3, "r²SCAN-D4": 77.9, "LC-ωPBE-D3(BJ)": 82.4, "ωB97M-V in C-PCM": 80.3}, {"member": "Si(OSiH₃)₂F–OSiH₃", "note": "Associative.", "ωB97M-V": 75.9, "PBE0-D3(BJ)": 85.0, "r²SCAN-D4": 79.0, "LC-ωPBE-D3(BJ)": 80.8, "ωB97M-V in C-PCM": 80.7}], "agreement": {"margin": 4.0, "all methods": {"on_each_member's_sign": {"agree": 3, "disagree": 0}, "on_each_pair's_order": {"agree": 2, "disagree": 0, "too_close_to_tell": 1}}, "PBE0-D3(BJ) against ωB97M-V": {"on_each_member's_sign": {"agree": 3, "disagree": 0}, "on_each_pair's_order": {"agree": 2, "disagree": 0, "too_close_to_tell": 1}, "mean_difference": 8.03, "mean_absolute_difference_as_percent_of_the_mean_size": 11.9, "mean_absolute_difference_in_changes_between_members_as_percent_of_their_mean_size": 7.0}, "r²SCAN-D4 against ωB97M-V": {"on_each_member's_sign": {"agree": 3, "disagree": 0}, "on_each_pair's_order": {"agree": 2, "disagree": 0, "too_close_to_tell": 1}, "mean_difference": 0.4, "mean_absolute_difference_as_percent_of_the_mean_size": 3.2, "mean_absolute_difference_in_changes_between_members_as_percent_of_their_mean_size": 21.5}, "LC-ωPBE-D3(BJ) against ωB97M-V": {"on_each_member's_sign": {"agree": 3, "disagree": 0}, "on_each_pair's_order": {"agree": 2, "disagree": 0, "too_close_to_tell": 1}, "mean_difference": 4.67, "mean_absolute_difference_as_percent_of_the_mean_size": 6.9, "mean_absolute_difference_in_changes_between_members_as_percent_of_their_mean_size": 5.6}, "ωB97M-V in C-PCM against ωB97M-V": {"on_each_member's_sign": {"agree": 3, "disagree": 0}, "on_each_pair's_order": {"agree": 2, "disagree": 0, "too_close_to_tell": 1}, "mean_difference": 4.97, "mean_absolute_difference_as_percent_of_the_mean_size": 7.3, "mean_absolute_difference_in_changes_between_members_as_percent_of_their_mean_size": 13.7}}}, {"quantity": "the path's highest free energy above the separate reactants at 25 °C, in kJ/mol", "methods_and_checks": ["Each cluster is a free molecule, whose name gives the bond that breaks after a dash, or as atoms 1 and 2 of its SMILES, and one step's rate isn't a film's etch rate. The functionals' values are def2-TZVPD single points by PySCF 2.15.1, in SMD water unless another continuum is named, on B3LYP-D4's structures, which a learned potential proposed, and with B3LYP-D4's vibrations. Any CCSD(T) is Psi4 1.11's DLPNO, with MP2's correction to the basis limit and ωB97M-V's solvation. The separate reactants are the cluster alone, and the etchant with its waters, each at 1 mol/L but for water, which is pure. Every method's barrier is along the path whose top is the lowest found by ωB97M-V, though it may start from a minimum beside that path, and every method's highest free energy is on that same path, which needn't be the lowest by the other methods. These calculations missed their check against measurements. ωB97M-V's barriers are 13 kJ/mol (17%) off on average for molecules in water, and order 49 of 53 clearly different pairs rightly, but its differences are about as far off as the measured ones are large. Against films' etch rates it's 27 kJ/mol (30%) off for Si, Ge and their compounds, and 44 (54%) too low for metals' oxides. It orders only 24 of 35 clear pairs of films rightly, and wrongly makes nitride faster than silica in dilute HF, and Ge slower than Si in H₂O₂."], "members": [{"member": "SiF₃–OSiH₃", "ωB97M-V": 50.1, "PBE0-D3(BJ)": 57.9, "r²SCAN-D4": 47.4, "LC-ωPBE-D3(BJ)": 53.9, "ωB97M-V in C-PCM": 57.0}, {"member": "Si(OSiH₃)F₂–OSiH₃", "ωB97M-V": 77.1, "PBE0-D3(BJ)": 84.3, "r²SCAN-D4": 77.9, "LC-ωPBE-D3(BJ)": 82.4, "ωB97M-V in C-PCM": 80.3}, {"member": "Si(OSiH₃)₂F–OSiH₃", "ωB97M-V": 75.9, "PBE0-D3(BJ)": 85.0, "r²SCAN-D4": 79.0, "LC-ωPBE-D3(BJ)": 80.8, "ωB97M-V in C-PCM": 80.7}], "agreement": {"margin": 4.0, "all methods": {"on_each_member's_sign": {"agree": 3, "disagree": 0}, "on_each_pair's_order": {"agree": 2, "disagree": 0, "too_close_to_tell": 1}}, "PBE0-D3(BJ) against ωB97M-V": {"on_each_member's_sign": {"agree": 3, "disagree": 0}, "on_each_pair's_order": {"agree": 2, "disagree": 0, "too_close_to_tell": 1}, "mean_difference": 8.03, "mean_absolute_difference_as_percent_of_the_mean_size": 11.9, "mean_absolute_difference_in_changes_between_members_as_percent_of_their_mean_size": 7.0}, "r²SCAN-D4 against ωB97M-V": {"on_each_member's_sign": {"agree": 3, "disagree": 0}, "on_each_pair's_order": {"agree": 2, "disagree": 0, "too_close_to_tell": 1}, "mean_difference": 0.4, "mean_absolute_difference_as_percent_of_the_mean_size": 3.2, "mean_absolute_difference_in_changes_between_members_as_percent_of_their_mean_size": 21.5}, "LC-ωPBE-D3(BJ) against ωB97M-V": {"on_each_member's_sign": {"agree": 3, "disagree": 0}, "on_each_pair's_order": {"agree": 2, "disagree": 0, "too_close_to_tell": 1}, "mean_difference": 4.67, "mean_absolute_difference_as_percent_of_the_mean_size": 6.9, "mean_absolute_difference_in_changes_between_members_as_percent_of_their_mean_size": 5.6}, "ωB97M-V in C-PCM against ωB97M-V": {"on_each_member's_sign": {"agree": 3, "disagree": 0}, "on_each_pair's_order": {"agree": 2, "disagree": 0, "too_close_to_tell": 1}, "mean_difference": 4.97, "mean_absolute_difference_as_percent_of_the_mean_size": 7.3, "mean_absolute_difference_in_changes_between_members_as_percent_of_their_mean_size": 13.7}}}, {"quantity": "the free energy of the whole reaction with the neutral reagent, between separate molecules with no explicit water at 25 °C, in kJ/mol", "methods_and_checks": ["Each cluster is a free molecule, whose name gives the bond that breaks after a dash, or as atoms 1 and 2 of its SMILES, and one step's rate isn't a film's etch rate. The functionals' values are def2-TZVPD single points by PySCF 2.15.1, in SMD water unless another continuum is named, on B3LYP-D4's structures, which a learned potential proposed, and with B3LYP-D4's vibrations. Any CCSD(T) is Psi4 1.11's DLPNO, with MP2's correction to the basis limit and ωB97M-V's solvation. The separate reactants are the cluster alone, and the etchant with its waters, each at 1 mol/L but for water, which is pure.", "Against eight measured equilibria, ωB97M-V's net reactions are 28 kJ/mol (109%) too favourable for the four in which HF replaces a borate's OH, and 6 (47%) off on average for the rest."], "members": [{"member": "SiF₃–OSiH₃", "ωB97M-V": 41.3, "PBE0-D3(BJ)": 43.6, "r²SCAN-D4": 40.7, "LC-ωPBE-D3(BJ)": 45.5, "CCSD(T)": 42.2, "ωB97M-V in C-PCM": 42.1}, {"member": "Si(OSiH₃)F₂–OSiH₃", "ωB97M-V": 39.8, "PBE0-D3(BJ)": 42.8, "r²SCAN-D4": 39.7, "LC-ωPBE-D3(BJ)": 44.2, "CCSD(T)": 40.7, "ωB97M-V in C-PCM": 40.5}, {"member": "Si(OSiH₃)₂F–OSiH₃", "ωB97M-V": 29.3, "PBE0-D3(BJ)": 32.9, "r²SCAN-D4": 30.5, "LC-ωPBE-D3(BJ)": 32.9, "CCSD(T)": 31.2, "ωB97M-V in C-PCM": 30.9}], "agreement": {"margin": 4.0, "all methods": {"on_each_member's_sign": {"agree": 3, "disagree": 0}, "on_each_pair's_order": {"agree": 2, "disagree": 0, "too_close_to_tell": 1}}, "PBE0-D3(BJ) against ωB97M-V": {"on_each_member's_sign": {"agree": 3, "disagree": 0}, "on_each_pair's_order": {"agree": 2, "disagree": 0, "too_close_to_tell": 1}, "mean_difference": 2.97, "mean_absolute_difference_as_percent_of_the_mean_size": 8.1, "mean_absolute_difference_in_changes_between_members_as_percent_of_their_mean_size": 10.8}, "r²SCAN-D4 against ωB97M-V": {"on_each_member's_sign": {"agree": 3, "disagree": 0}, "on_each_pair's_order": {"agree": 2, "disagree": 0, "too_close_to_tell": 1}, "mean_difference": 0.167, "mean_absolute_difference_as_percent_of_the_mean_size": 1.7, "mean_absolute_difference_in_changes_between_members_as_percent_of_their_mean_size": 15.0}, "LC-ωPBE-D3(BJ) against ωB97M-V": {"on_each_member's_sign": {"agree": 3, "disagree": 0}, "on_each_pair's_order": {"agree": 2, "disagree": 0, "too_close_to_tell": 1}, "mean_difference": 4.07, "mean_absolute_difference_as_percent_of_the_mean_size": 11.1, "mean_absolute_difference_in_changes_between_members_as_percent_of_their_mean_size": 6.7}, "CCSD(T) against ωB97M-V": {"on_each_member's_sign": {"agree": 3, "disagree": 0}, "on_each_pair's_order": {"agree": 2, "disagree": 0, "too_close_to_tell": 1}, "mean_difference": 1.23, "mean_absolute_difference_as_percent_of_the_mean_size": 3.4, "mean_absolute_difference_in_changes_between_members_as_percent_of_their_mean_size": 8.3}, "ωB97M-V in C-PCM against ωB97M-V": {"on_each_member's_sign": {"agree": 3, "disagree": 0}, "on_each_pair's_order": {"agree": 2, "disagree": 0, "too_close_to_tell": 1}, "mean_difference": 1.03, "mean_absolute_difference_as_percent_of_the_mean_size": 2.8, "mean_absolute_difference_in_changes_between_members_as_percent_of_their_mean_size": 7.5}}}]}